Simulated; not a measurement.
{"formula": "Y3NiSe2", "space_group": "Immm", "property": "plasma frequency and Fermi velocity", "method": {"name": "r²SCAN", "program": "The DFT code and BoltzTraP2 26.3.1", "known_error": "In our tests on 28 metals, its plasma frequencies missed the measured ones by 13% in the median and were mostly too high, most of all in the magnets Fe and FeSn, at 1.7 and 2.6 times the measured."}, "notes": ["BoltzTraP2 interpolated the bands from 540 irreducible k-points. The sums over the Fermi surface are at 300 K, without spin–orbit coupling. The plasma frequency is Drude's, unscreened. All electrons are taken to have one mean free path λ, which isn't calculated. Correlations that make electrons heavier are left out.", "These are the figures of the magnetic order that is given, and can change much with that order."], "caution": "The crystal's structure or ground state is in some doubt; see the notes after the results.", "structure": {"cell": {"a": 3.926, "b": 5.766, "c": 12.577}, "sites": [["Y", "2a", 0, 0, 0], ["Y", "4i", 0, 0, 0.3526], ["Ni", "2d", 0.5, 0, 0.5], ["Se", "4j", 0.5, 0, 0.1733]], "relaxed_in": "r²SCAN", "starting_structure": "a calculated one from the Alexandria database"}, "values": {"plasma_frequency_eV": 1.67, "rms_fermi_velocity_1e5_m_per_s": 2.24, "resistivity_times_mean_free_path_1e-16_ohm_m2": 45.2, "lowest_plasma_frequency_eV": 0.92, "highest_plasma_frequency_eV": 2.02, "resistivity_times_mean_free_path_along_best_axis_1e-16_ohm_m2": 27.6, "resistivity_times_mean_free_path_along_worst_axis_1e-16_ohm_m2": 113}, "ground_state": {"method": "r²SCAN", "program": "dft", "energy_above_hull_meV_per_atom": 78, "magnetic_order": "antiferromagnetic"}, "notes_on_the_results": {"notes": ["The plasma frequency is 2.02 eV along b, 1.85 along a and 0.92 along c, with a root mean square of 1.67. On their own k-mesh, these sums have 0.50 states per eV and atom at the Fermi level.", "The resistivity times λ is 27.6 × 10⁻¹⁶ Ω m² along b, 47.0 along a and 113 along c, with a harmonic mean of 45.2.", "The remaining notes are on the crystal's structure and ground state.", "Only some starts reach its moments, and DFT often gives such a metal moments that the real one lacks, so this one's may not be real."]}, "run_times": {"this_property": ["r²SCAN single point with band energies, 5 runs (12 atoms, 400 k-points, spin-polarised): from 60 s (bands at 85 k-points) to 86 s (bands at 320 k-points) on 16 vCPUs (AMD EPYC), summing to 6.0 min.", "BoltzTraP2, band interpolation and Boltzmann transport, 3 runs (12 atoms, 12 bands): from 3 s (85 irreducible k-points) to 4 s (540 irreducible k-points) on 4 vCPUs, summing to 11 s.", "Together these used 96 vCPU-minutes."]}}